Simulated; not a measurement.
{"formula": "YCu8Ag3", "space_group": "R3m", "property": "plasma frequency and Fermi velocity", "method": {"name": "r²SCAN", "program": "The DFT code and BoltzTraP2 26.3.1", "known_error": "In our tests on 28 metals, its plasma frequencies missed the measured ones by 13% in the median and were mostly too high, most of all in the magnets Fe and FeSn, at 1.7 and 2.6 times the measured."}, "notes": ["BoltzTraP2 interpolated the bands from 826 irreducible k-points. The sums over the Fermi surface are at 300 K, without spin–orbit coupling. The plasma frequency is Drude's, unscreened. All electrons are taken to have one mean free path λ, which isn't calculated. Correlations that make electrons heavier are left out."], "values": {"plasma_frequency_eV": 3.82, "rms_fermi_velocity_1e5_m_per_s": 4.65, "resistivity_times_mean_free_path_1e-16_ohm_m2": 18.7, "lowest_plasma_frequency_eV": 3.63, "highest_plasma_frequency_eV": 4.17, "resistivity_times_mean_free_path_along_best_axis_1e-16_ohm_m2": 18.5, "resistivity_times_mean_free_path_along_worst_axis_1e-16_ohm_m2": 18.7}, "structure": {"cell": {"a": 4.94, "c": 24.263}, "sites": [["Y", "3a", 0, 0, 0], ["Cu", "3a", 0, 0, 0.1872], ["Cu", "3a", 0, 0, 0.6882], ["Cu", "9b", 0.1656, 0.8344, 0.7726], ["Cu", "9b", 0.1675, 0.8325, 0.2682], ["Ag", "3a", 0, 0, 0.3816], ["Ag", "3a", 0, 0, 0.5005], ["Ag", "3a", 0, 0, 0.873]], "relaxed_in": "r²SCAN", "starting_structure": "a calculated one from the Alexandria database"}, "ground_state": {"method": "r²SCAN", "program": "dft", "energy_above_hull_meV_per_atom": 50, "magnetic_order": "none"}, "notes_on_the_results": {"notes": ["The plasma frequency is 3.63 eV in the ab plane and 4.17 along c, with a root mean square of 3.82. On their own k-mesh, these sums have 0.37 states per eV and atom at the Fermi level.", "The resistivity times λ is 18.7 × 10⁻¹⁶ Ω m² in the ab plane and 18.5 along c, with a harmonic mean of 18.7."]}, "run_times": {"this_property": ["r²SCAN single point with band energies (12 atoms, 256 k-points, bands at 58 k-points): 36 s on 4 vCPUs (Intel Xeon).", "r²SCAN single point with band energies, 7 runs (12 atoms, 256 k-points): from 26 s (bands at 132 k-points) to 77 s (bands at 320 k-points) on 16 vCPUs, summing to 5.4 min.", "BoltzTraP2, band interpolation and Boltzmann transport, 4 runs (12 atoms, 6 bands): from 7 s (58 irreducible k-points) to 12 s (826 irreducible k-points) on 4 vCPUs (AMD EPYC), summing to 36 s.", "Together these used 91 vCPU-minutes."]}}